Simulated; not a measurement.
{"formula": "TaMoFe4", "space_group": "F-43m", "property": "electric field gradients and quadrupole couplings", "method": {"name": "r²SCAN", "program": "dft", "known_error": "In our tests on 74 crystals, none a known magnet or with a U, 83 quadrupole couplings lay typically 10% from the measured ones, but small ones can be far off, and in four salts with nearly degenerate d orbitals Fe's Mössbauer splittings were mostly 1.6 to 3 times too large."}, "notes": ["The gradients are for atoms at rest. Vzz is the tensor's principal value of largest size.", "Spin–orbit coupling is left out, which can move the gradients at and beside Ta. In our tests it moved some heavy elements' by next to nothing, and Bi's in Bi₂Se₃ by over half.", "The gradients are those of the magnetic state, whose order, uneven filling of the orbitals or slight distortion can give a site a gradient or an asymmetry that the structure's symmetry forbids. Where it makes a site's atoms differ, the largest is given.", "The remaining notes are on the crystal's structure and ground state.", "r²SCAN puts the magnetic metals Cr, Fe and Co too low in energy beside many of their compounds, so one that has been made can seem unstable, most of all where that element is among its competing phases.", "r²SCAN can give a metal moments that are too large, or that the real one lacks, and can choose the wrong order."], "structure": {"cell": {"a": 6.82}, "sites": [["Ta", "4a", 0, 0, 0], ["Mo", "4c", 0.25, 0.25, 0.25], ["Fe", "16e", 0.6247, 0.6247, 0.6247]], "relaxed_in": "r²SCAN", "starting_structure": "a calculated one from the Alexandria database"}, "values": {"sites": {"Ta": {"Vzz_1e21_V_per_m2": 0.0}, "Mo": {"Vzz_1e21_V_per_m2": 0.0}, "Fe": {"Vzz_1e21_V_per_m2": -3.66, "asymmetry": 0.0, "Vzz_axis": "along ⟨111⟩"}}}, "ground_state": {"method": "r²SCAN", "program": "dft", "energy_above_hull_meV_per_atom": 77, "magnetic_order": "ferromagnetic"}, "notes_on_the_results": {"notes": ["Among the atoms of Fe, Vzz lies along 4 different directions.", "By Löwdin's projections, Fe's d orbitals hold 6.74 electrons, and dxy + dx²−y² − (dxz + dyz)/2 − dz² is −0.07, with z along the axis of Vzz. These counts move charge from anions to cations, so they compare only between sites with like neighbours, and to about 0.03 electron. A positive imbalance makes Vzz more positive, but uneven p orbitals, which aren't counted, often outweigh it."]}, "run_times": {"this_property": ["r²SCAN single point with electric field gradients (6 atoms, 17×17×17 k-mesh, spin-polarised): 27 s on 16 vCPUs (AMD EPYC).", "r²SCAN single point with electric field gradients (6 atoms, 13×13×13 k-mesh, spin-polarised): 70 s on 4 vCPUs (Intel Xeon).", "r²SCAN single point (6 atoms, 10×10×10 k-mesh, spin-polarised): 45 s on 4 vCPUs (Intel Xeon).", "Together these used 15 vCPU-minutes."]}}